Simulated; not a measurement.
{"title": "Selective deposition: binding and first reactions of Ru(dmbd)(CO)₃ [tricarbonyl(2,3-dimethylbutadiene)ruthenium] on Ru(0001), with a quarter layer of O in hcp hollows (2×2)", "notation": "A star marks what is bound to the surface. dmbd is 2,3-dimethylbutadiene and CO is carbonyl.", "series": [{"series": "Selective deposition: Ru(dmbd)(CO)₃ [tricarbonyl(2,3-dimethylbutadiene)ruthenium] on each surface", "what_changes": "the surface"}, {"series": "Selective deposition: each precursor on Ru(0001), with a quarter layer of O in hcp hollows (2×2)", "what_changes": "the precursor"}], "method": {"slab": "The slab was cut from the bulk crystal, with 4 atomic layers. The lowest 2 are held at the bulk's places. For this record DFT relaxed all but the 32 held atoms of the slab's 68 (Ru₆₄O₄), in a periodic cell of 10.79 by 10.79 Å at 120° (1.01 nm²) that is 30 Å high.", "dft": "Plane-wave PAW DFT, with a cutoff of 540 eV (around which the plane waves fade out), a 3×3 mesh of k-points shifted from Γ by 0.5 and 0.5 of a step, Gaussian smearing of 0.2 eV and a dipole correction. Each gas is one molecule in a box, at the same cutoff. Structures were converged on r²SCAN+rVV10's own forces, to 0.03 eV/Å unless a doubt says otherwise, by our optimiser, in which a learned potential only chooses the next point. Each energy is then a single point with a search for lower electronic states, magnetic ones included. The values in optB88-vdW, rev-vdW-DF2 and RPBE are such single points on r²SCAN+rVV10's structures, and not those methods' own minima or saddles. RPBE has no dispersion term, so can put a state that dispersion binds, as it does a large adsorbed molecule, far too high.", "search_for_poses": "Poses of the whole molecule were proposed by the learned potential PET-MAD-S 1.6.0 and another learned potential, from 240 starts and by brief heating. DFT relaxed 6 of the lowest. The bound state is the lowest that stayed whole, of those and of the reactions' own starts, and a lower one may exist.", "search_for_reactions": "The sorts of reaction were chosen by rule, from the molecule's groups and the face's sites. Each was searched with the potential PET-MAD (PET-MAD-S 1.6, learned from r²SCAN without spin), with D3(BJ) added, from many docked starts at a few sites of each kind and from the lowest poses, by climbing from half-made bonds and by driving them. DFT followed the likeliest paths of the likeliest sorts, going by their tops and by how firmly their products are held. A product is its own path's, and a lower one may lie at another site. A saddle has a negative curvature in DFT, and was followed down on both sides. No barrier was searched for between the gas, the bound state and a path's own start. A lower path, or another reaction altogether, may exist.", "warnings": "The optimiser's points go through the program's interface for dynamics, which can warn of a trajectory's energy whenever the search jumps to an unrelated structure. A real change of electronic state at a given structure shows against its single point, and is then listed as a doubt.", "states": "All of these are r²SCAN+rVV10's, unless a key names another method. An atom's number is its place in the cell, and a bonded neighbour is any atom within about 1.3 times the sum of the covalent radii, which at a saddle can be a mere contact. Energies count from the surface before the step, with any arriving gas far away. An imaginary wavenumber is from DFT's curvature along a direction that the optimiser's model gave, so its size is a lower limit. Where a molecule has no bound empty level, its LUMO is a state of its box. A d band's centre is taken from 10 eV below the Fermi level to 5 eV above. The dipole is the whole cell's, and is positive where its positive end is on top. Lists of vibrations hold the other atoms still, and so can give a smaller imaginary one. Positions are those of the molecule and the atoms that hold it, with the vacuum along +z."}, "known_errors": ["This method's transition states missed our check against measurements: r²SCAN+rVV10 put 18 of 19, mostly of small molecules on silicon and metals, lower against the gas than experiments do, and was off by 0.38 eV on average (76% of their mean size, or 3.7 decades in a rate at 250 °C), and rev-vdW-DF2 by 0.30 eV (59%). A second check judged r²SCAN+rVV10's mean errors by pass marks that we fixed beforehand. Its measurements are mostly of small molecules, and its desorptions mostly of weakly bound ones, near 200 K. The 55 free-energy barriers to desorption from metals were 22% off, mostly too high, which passes, but is no better than guessing one value for all (rev-vdW-DF2 was 30% off, mostly too low, and misses). Without Au and Ag r²SCAN+rVV10's error is 32%, which would miss. The 31 on bare oxides and graphite were 18% off, which passes (rev-vdW-DF2 was 29% off, and misses). The 20 prefactors of desorption were 1.5 decades off, mostly too high, which only just passes, but is no better than guessing one value for all. The 16 free-energy barriers to a first reaction on metals were 26% off, mostly too low, which misses (rev-vdW-DF2 was 26% off, mostly too low, and misses). The 14 free-energy barriers to a layer's decomposition on metals were 51% off, mostly too high, which misses, and is no better than guessing one value for all (rev-vdW-DF2 was 50% off, and misses). The worst was four times too high, in a perfect layer that left its fragments no free site, and 3 more layers gave no value. The 10 chances that a precursor reacts at a collision were 4.2 decades off, too high in 8, which misses, and is no better than guessing one value for all (rev-vdW-DF2 was 4.0 decades off, too high in 8, and misses). About half of those references are our estimates from the dose that saturates a face, whereas the calculation is for its best site. The 12 chances that H₂ or CH₄ reacts at a collision with a metal were 1.6 decades off, too high in 12, which passes (rev-vdW-DF2 was 1.0 decades off, too high in 10, and passes). The 43 full layers' densities were 27% off, which misses. On metals the outcome was right for 42 of 43 molecules that react on heating, and 18 of 27 that leave whole, which misses. Another 5 of its slowest cases hadn't ended. No rate was checked for a precursor of Mo, Ru or Hf, on a native oxide, or for any precursor on a layer.", "In r²SCAN+rVV10, 39 bound states moved by 0.02 eV on average (1% of the binding), and by 0.2 eV at most. The tops of 34 fastest reactions moved by 0.11 eV (11% of the barrier): four were lower by 0.1 to 0.5 eV, and three were higher, the worst by 0.8 and 1.2 eV. Once a slower reaction's top fell by 0.5 eV, which made it the fastest. Both searches share their potentials and their rules for sites, so they can miss the same path.", "Outside the rates, energies are electronic ones, extrapolated to no smearing, with no zero-point, thermal or entropy terms and no spin–orbit coupling. They hold for this slab and coverage, and the slab's size wasn't varied for this case.", "The face is one ideal slab, without steps, defects or impurities other than any that its description names, and it carries one such molecule in each cell.", "These are calculated steps on ideal slabs, and no forecast of whether or where a film grows, even where the methods agree. A rule that we built on such steps called 22 of 50 published cases of selective deposition rightly (44%), where always saying “no selectivity” gets 25."], "binding": {"value": {"quantity": "adsorption energy, which is negative where it binds. With its sign turned it's the barrier to desorption, if none lies in the way of adsorption", "eV": {"r²SCAN+rVV10": -3.73, "optB88-vdW": -2.82, "rev-vdW-DF2": -3.09, "RPBE": -0.27}, "agreement": "The slab's 3 methods with dispersion agree on the sign, and span 0.91 eV, or 24% of r²SCAN+rVV10's value. RPBE, without dispersion, has the same sign as r²SCAN+rVV10."}, "relaxed_poses_above_the_lowest_in_r²SCAN+rVV10_eV": "0.00 (it reacted), 0.10, 0.10, 0.98, 0.99, 1.36 (it reacted). These are the relaxations' own energies, before any search for a lower magnetic state.", "held_by": "9 bonds between its C and the face's Ru, 3 bonds between its Ru and the face's Ru and 3 bonds between its O and the face's Ru", "shortest_distances_Å": {"its C to the face's Ru": 2.17, "its Ru to the face's Ru": 2.72, "its O to the face's Ru": 2.14}, "its_most_stretched_bond": "C–O, by 8%", "states": {"the surface alone": {"bonded_neighbours_Å": {"Ru56": "9 Ru at 2.55 to 2.70", "Ru64": "9 Ru at 2.55 to 2.70"}, "bader_charges_e": {"Ru56": -0.01, "Ru64": -0.01}, "work_function_eV": 5.29, "d_band_centres_from_the_fermi_level_eV": {"Ru56": -1.7, "Ru64": -1.7}, "dipole_e_Å": -0.09}, "the free molecule": {"bonded_neighbours_Å": {"Ru69": "C88 1.91, C86 1.91, C90 1.91, C75 2.20, C70 2.20, C73 2.21, C71 2.21", "C86": "O87 1.15, Ru69 1.91", "C88": "O89 1.15, Ru69 1.91"}, "bader_charges_e": {"Ru69": 0.87, "C86": 0.99, "C88": 0.99}, "homo_lumo_gap_eV": {"r²SCAN+rVV10": 4.22}}, "the bound molecule": {"bonded_neighbours_Å": {"Ru56": "O89 2.14, C88 2.17, 9 Ru at 2.55 to 2.75", "Ru64": "O87 2.14, C86 2.17, 9 Ru at 2.55 to 2.75", "Ru69": "C90 1.95, C86 2.00, C88 2.00, C70 2.20, C75 2.20, C71 2.22, C73 2.22, Ru53 2.72, Ru49 2.72, Ru52 2.74", "C86": "O87 1.24, Ru69 2.00, Ru64 2.17, Ru52 2.19, Ru49 2.23", "C88": "O89 1.24, Ru69 2.00, Ru56 2.17, Ru52 2.19, Ru53 2.23"}, "bader_charges_e": {"Ru56": 0.21, "Ru64": 0.21, "Ru69": 0.81, "C86": 0.44, "C88": 0.45, "sum over the atoms from the gas": -1.21}, "work_function_eV": 4.19, "dipole_e_Å": 0.51}}, "vibrations": {"method": "r²SCAN+rVV10, harmonic, with imaginary wavenumbers written as negative", "moving_atoms": "C9H10O3Ru", "zero_point_energy_less_the_reactants_eV": -0.01, "wavenumbers_per_cm": [3203, 3203, 3146, 3144, 3115, 3114, 3089, 3088, 3018, 3017, 1530, 1514, 1505, 1497, 1490, 1473, 1471, 1467, 1456, 1430, 1401, 1398, 1362, 1296, 1203, 1048, 1040, 1008, 1005, 998, 950, 936, 911, 824, 800, 733, 617, 615, 515, 511, 499, 491, 486, 474, 458, 440, 433, 429, 413, 412, 389, 357, 350, 348, 316, 304, 223, 213, 194, 172, 166, 153, 152, 145, 128, 115, 81, 56, 39]}, "positions_Å": "Ru49 1.35 0.78 12.54; Ru52 2.70 -1.57 12.58; Ru53 4.04 0.78 12.54; Ru54 2.69 3.15 12.29; Ru56 5.43 -1.57 12.27; Ru64 -0.04 -1.57 12.27; Ru69 2.69 0.04 14.79; C70 1.35 0.64 16.42; C71 1.98 -0.58 16.80; C72 1.22 -1.82 17.12; C73 3.41 -0.57 16.81; C74 4.19 -1.80 17.13; C75 4.03 0.66 16.42; H76 0.29 0.60 16.20; H77 1.70 1.60 16.78; H78 0.16 -1.70 16.90; H79 1.58 -2.69 16.57; H80 1.32 -2.04 18.19; H81 3.83 -2.68 16.60; H82 4.11 -2.00 18.20; H83 5.25 -1.67 16.89; H84 5.09 0.64 16.20; H85 3.66 1.62 16.78; C86 1.14 -0.91 13.97; O87 0.11 -1.46 14.40; C88 4.25 -0.91 13.97; O89 5.28 -1.45 14.40; C90 2.69 1.84 14.05; O91 2.69 3.01 14.44"}, "reactions": [{"sort": "scission of its Ru–CO bond", "equation": "Ru(dmbd)(CO)₃ → Ru(dmbd)(CO)₂* + CO*", "reacting_bonds": {"where_the_path's_search_began": "with the molecule's Ru brought to a Ru atom bonded to one O and nine Ru, and its C to a Ru atom bonded to nine Ru", "bonds_to_break": ["Ru69–C90"], "pairs_that_the_search_drew_together": ["Ru69–Ru61", "C90–Ru62"]}, "outcome": "One saddle was found on the path.", "values": [{"quantity": "barrier, from the bound molecule to the highest saddle", "eV": {"r²SCAN+rVV10": 0.5, "optB88-vdW": 0.28, "rev-vdW-DF2": 0.36, "RPBE": 0.34}, "agreement": "The slab's 3 methods with dispersion span 0.22 eV, or 44% of r²SCAN+rVV10's value."}, {"quantity": "energy of the highest saddle, from the reactants apart", "eV": {"r²SCAN+rVV10": -3.23, "optB88-vdW": -2.54, "rev-vdW-DF2": -2.73, "RPBE": 0.08}, "agreement": "The slab's 3 methods with dispersion agree on the sign, and span 0.69 eV, or 21% of r²SCAN+rVV10's value. RPBE, without dispersion, has the opposite sign to r²SCAN+rVV10."}, {"quantity": "reaction energy with all the products on the surface, from the reactants apart", "eV": {"r²SCAN+rVV10": -3.82, "optB88-vdW": -3.06, "rev-vdW-DF2": -3.22, "RPBE": -0.52}, "agreement": "The slab's 3 methods with dispersion agree on the sign, and span 0.76 eV, or 20% of r²SCAN+rVV10's value. RPBE, without dispersion, has the same sign as r²SCAN+rVV10."}], "states": [{"state": "the path's start", "is": "a minimum", "energy_eV": -3.73, "lengths_Å": {"Ru69–C90": 1.95, "Ru69–Ru61": 2.72, "C90–Ru62": 2.2}, "bonded_neighbours_Å": {"Ru61": "O65 2.05, C88 2.23, C90 2.28, 10 Ru at 2.68 to 2.81", "Ru62": "O91 2.16, C90 2.20, 9 Ru at 2.56 to 2.74", "Ru69": "C90 1.95, C88 2.00, C86 2.00, C70 2.20, C75 2.20, C71 2.22, C73 2.22, Ru57 2.72, Ru61 2.72, Ru60 2.74", "C90": "O91 1.23, Ru69 1.95, Ru62 2.20, Ru57 2.27, Ru61 2.28"}, "bader_charges_e": {"Ru61": 0.38, "Ru62": 0.19, "Ru69": 0.81, "C90": 0.52, "sum over the atoms from the gas": -1.21}, "work_function_eV": 4.2, "dipole_e_Å": 0.51, "other_bonds_since_the_reactants": "Ru56–C86, Ru56–O87, Ru57–Ru69, Ru57–C86, Ru57–C90, Ru60–Ru69, Ru60–C86, Ru60–C88 and 5 more formed"}, {"state": "the saddle", "is": "a saddle", "energy_eV": -3.23, "lengths_Å": {"Ru69–C90": 2.11, "Ru69–Ru61": 2.68, "C90–Ru62": 2.12}, "imaginary_wavenumber_per_cm": 149, "bonded_neighbours_Å": {"Ru61": "O65 2.05, C88 2.17, 10 Ru at 2.64 to 2.81", "Ru62": "C90 2.12, 9 Ru at 2.58 to 2.73", "Ru69": "C88 2.01, C86 2.01, C90 2.11, C70 2.21, C75 2.21, C71 2.25, C73 2.25, Ru57 2.68, Ru61 2.68, Ru60 2.80", "C90": "O91 1.18, Ru69 2.11, Ru62 2.12"}, "bader_charges_e": {"Ru61": 0.33, "Ru62": 0.09, "Ru69": 0.75, "C90": 0.76, "sum over the atoms from the gas": -0.96}, "work_function_eV": 4.27, "dipole_e_Å": 0.47, "other_bonds_since_the_reactants": "Ru56–C86, Ru56–O87, Ru57–Ru69, Ru57–C86, Ru60–Ru69, Ru60–C86, Ru60–C88, Ru61–C88 and 2 more formed"}, {"state": "the path's end", "is": "a minimum", "energy_eV": -3.82, "lengths_Å": {"Ru69–C90": 3.18, "Ru69–Ru61": 2.64, "C90–Ru62": 1.87}, "bonded_neighbours_Å": {"Ru61": "O65 2.05, C88 2.21, 10 Ru at 2.64 to 2.81", "Ru62": "C90 1.87, 9 Ru at 2.69 to 2.74", "Ru69": "C88 1.97, C86 1.98, C70 2.22, C75 2.22, C71 2.27, C73 2.27, Ru61 2.64, Ru57 2.64, Ru60 2.80", "C90": "O91 1.16, Ru62 1.87"}, "bader_charges_e": {"Ru61": 0.28, "Ru62": 0.14, "Ru69": 0.69, "C90": 0.89, "sum over the atoms from the gas": -0.85}, "work_function_eV": 4.22, "dipole_e_Å": 0.5, "other_bonds_since_the_reactants": "Ru56–C86, Ru56–O87, Ru57–Ru69, Ru57–C86, Ru60–Ru69, Ru60–C86, Ru60–C88, Ru61–C88 and 2 more formed"}], "vibrations_at_its_top": {"method": "r²SCAN+rVV10, harmonic, with imaginary wavenumbers written as negative", "moving_atoms": "C9H10O3Ru2", "zero_point_energy_less_the_reactants_eV": -0.02, "wavenumbers_per_cm": [3210, 3210, 3152, 3150, 3118, 3117, 3091, 3090, 3018, 3018, 1728, 1518, 1512, 1499, 1489, 1470, 1467, 1465, 1450, 1433, 1400, 1398, 1369, 1304, 1206, 1047, 1039, 1009, 1008, 998, 958, 945, 916, 838, 815, 739, 611, 574, 503, 502, 481, 481, 457, 446, 441, 427, 420, 410, 395, 371, 365, 358, 346, 325, 314, 240, 224, 219, 200, 193, 188, 188, 168, 160, 150, 143, 128, 103, 73, 67, 41, -151]}, "positions_Å": {"the saddle": "Ru56 5.36 -1.58 12.27; Ru57 6.75 0.77 12.44; Ru60 8.09 -1.54 12.60; Ru61 9.43 0.77 12.44; Ru62 8.09 3.07 12.38; Ru64 10.82 -1.58 12.27; Ru69 8.09 0.30 14.72; C70 6.73 0.82 16.38; C71 7.37 -0.40 16.74; C72 6.61 -1.66 17.04; C73 8.80 -0.40 16.74; C74 9.56 -1.65 17.05; C75 9.44 0.82 16.39; H76 5.67 0.78 16.17; H77 7.10 1.77 16.75; H78 5.55 -1.53 16.85; H79 6.97 -2.52 16.48; H80 6.75 -1.88 18.11; H81 9.21 -2.51 16.48; H82 9.42 -1.88 18.11; H83 10.62 -1.53 16.86; H84 10.50 0.78 16.17; H85 9.08 1.77 16.76; C86 6.57 -0.78 13.95; O87 5.55 -1.33 14.39; C88 9.61 -0.78 13.95; O89 10.63 -1.33 14.39; C90 8.09 2.37 14.38; O91 8.08 3.29 15.13", "the path's end": "Ru56 5.36 -1.57 12.27; Ru57 6.75 0.77 12.42; Ru60 8.09 -1.53 12.56; Ru61 9.43 0.77 12.42; Ru62 8.09 3.10 12.49; Ru64 10.81 -1.57 12.27; Ru69 8.09 0.34 14.65; C70 6.73 1.00 16.27; C71 7.37 -0.17 16.74; C72 6.61 -1.39 17.15; C73 8.80 -0.17 16.74; C74 9.56 -1.40 17.16; C75 9.45 0.99 16.27; H76 5.66 0.94 16.07; H77 7.11 1.99 16.49; H78 5.55 -1.28 16.95; H79 6.97 -2.29 16.65; H80 6.75 -1.54 18.23; H81 9.20 -2.30 16.65; H82 9.42 -1.54 18.23; H83 10.62 -1.29 16.96; H84 10.52 0.94 16.07; H85 9.07 1.98 16.49; C86 6.60 -0.78 13.98; O87 5.60 -1.35 14.41; C88 9.57 -0.78 13.98; O89 10.58 -1.35 14.41; C90 8.09 3.50 14.31; O91 8.09 3.88 15.41"}}, {"sort": "scission of one of its C–H bonds on the face's metal atoms", "equation": "Ru(dmbd)(CO)₃ → C₉H₉O₃Ru* + H*, by C–H scission, on the face's metal atoms", "reacting_bonds": {"where_the_path's_search_began": "at a C bonded to one C and three H, over one Ru atom", "bonds_to_break": ["C74–H81"], "pairs_that_the_search_drew_together": ["H81–Ru56", "C74–Ru56"]}, "outcome": "One saddle was found on the path.", "values": [{"quantity": "barrier, from the bound molecule to the highest saddle", "eV": {"r²SCAN+rVV10": 1.79, "optB88-vdW": 1.66, "rev-vdW-DF2": 1.69, "RPBE": 1.97}, "agreement": "The slab's 3 methods with dispersion span 0.13 eV, or 7% of r²SCAN+rVV10's value."}, {"quantity": "energy of the highest saddle, from the reactants apart", "eV": {"r²SCAN+rVV10": -1.94, "optB88-vdW": -1.16, "rev-vdW-DF2": -1.4, "RPBE": 1.7}, "agreement": "The slab's 3 methods with dispersion agree on the sign, and span 0.78 eV, or 40% of r²SCAN+rVV10's value. RPBE, without dispersion, has the opposite sign to r²SCAN+rVV10."}, {"quantity": "reaction energy with all the products on the surface, from the reactants apart", "eV": {"r²SCAN+rVV10": -2.38, "optB88-vdW": -1.57, "rev-vdW-DF2": -1.8, "RPBE": 1.34}, "agreement": "The slab's 3 methods with dispersion agree on the sign, and span 0.81 eV, or 34% of r²SCAN+rVV10's value. RPBE, without dispersion, has the opposite sign to r²SCAN+rVV10."}], "states": [{"state": "the saddle", "is": "a saddle", "energy_eV": -1.94, "lengths_Å": {"C74–H81": 1.6, "H81–Ru56": 1.66, "C74–Ru56": 2.36}, "imaginary_wavenumber_per_cm": 1023, "bonded_neighbours_Å": {"Ru56": "H81 1.66, C74 2.36, 9 Ru at 2.64 to 2.74", "C74": "H83 1.09, H82 1.09, C73 1.49, Ru56 2.36", "H81": "Ru56 1.66"}, "bader_charges_e": {"Ru56": 0.08, "C74": -0.15, "H81": -0.04, "sum over the atoms from the gas": -0.85}, "work_function_eV": 4.09, "dipole_e_Å": 0.57, "other_bonds_since_the_reactants": "Ru49–Ru69, Ru49–C86, Ru49–C88, Ru52–Ru69, Ru52–C86, Ru53–Ru69, Ru53–C88, Ru54–C88 and 3 more formed"}, {"state": "the path's end", "is": "a minimum", "energy_eV": -2.38, "lengths_Å": {"C74–H81": 2.4, "H81–Ru56": 1.78, "C74–Ru56": 2.26}, "bonded_neighbours_Å": {"Ru56": "H81 1.78, C74 2.26, 9 Ru at 2.64 to 2.81", "C74": "H82 1.09, H83 1.09, C73 1.48, Ru56 2.26", "H81": "Ru56 1.78, Ru51 1.85, Ru55 1.85"}, "bader_charges_e": {"Ru56": 0.17, "C74": -0.16, "H81": -0.22, "sum over the atoms from the gas": -1.09}, "work_function_eV": 4.19, "dipole_e_Å": 0.51, "other_bonds_since_the_reactants": "Ru49–Ru69, Ru49–C86, Ru49–C88, Ru51–H81, Ru52–Ru69, Ru52–C86, Ru53–Ru69, Ru53–C88 and 5 more formed"}]}], "other_sorts_that_were_searched": [{"sort": "scission of one of its C–H bonds at the face's O", "equation": "Ru(dmbd)(CO)₃ → C₉H₉O₃Ru* + H*, by C–H scission, with the H going to the face's O", "outcome": "The potential ranked it behind those above, so DFT didn't follow it."}, {"sort": "scission of its Ru–dmbd bond", "equation": "Ru(dmbd)(CO)₃ → Ru(CO)₃* + dmbd*", "outcome": "The potential ranked it behind those above, so DFT didn't follow it."}], "rates": {"about": "Rates are by transition-state theory, from each named method's energies on r²SCAN+rVV10's structures, with a value for each temperature. The spread is the range of the methods' logarithms. rev-vdW-DF2 and optB88-vdW are close kin, so their agreement shows little. Gases are ideal, with their translation, rigid rotation, symmetry number and spin. Calculated vibrations are r²SCAN+rVV10's harmonic ones, of the whole molecule and of the surface's light atoms that it engages. A small imaginary one counts as real, and any under 50 cm⁻¹ is raised to that. Estimated vibrations come from a rule of ours, which turns a gas's rigid motions into soft vibrations and is fitted to calculated ones, so their prefactors are only typical ones. On 919 calculated states, most of them outside that fit, it misses the free energy's thermal part by 12% on average (about 13-fold in a rate at 280 °C), and by far more with bulky ligands, so it's shifted to match a like calculated state where there is one. Every site is taken to cover 0.2 nm², to match the calculated one, to ignore its neighbours and to trap each molecule that strikes it while it's empty. Desorption follows from that by detailed balance. “At once” marks a constant over kT/h, about 10¹³ s⁻¹, where this theory fails and no spread is given. A reaction's rate is how fast an unreacted site is converted for good, if that were its only reaction. A product can fall back until its by-product leaves, or until a further step uses it up, which is assumed to take a second. Only the time that a site spends unreacted is counted, so a rate can exceed that step's. An H atom that splits off an arriving molecule on a metal is assumed not to return. The rate includes the wait for a molecule, so it can't exceed the collisions, and methods that all reach that limit may still differ on the barrier. Tunnelling, other conformers and a weakly bound molecule's free gliding are left out, so the spread isn't the whole error. These are single steps on an ideal face, and not rates of growth.", "celsius": [150, 250, 350, 450], "gas_pressure_Pa": 10, "log10_collisions_with_a_site_per_second": [4.2, 4.1, 4.1, 4.1], "the_whole_molecule": {"vibrations": "calculated", "entropy_of_adsorption_J_per_mol_K_at_250_C_and_1_bar": -266, "desorption": {"log10_prefactor_per_second_at_250_C": 21.8, "arrhenius_activation_energy_eV_at_250_C": {"r²SCAN+rVV10": 3.7, "rev-vdW-DF2": 3.06, "optB88-vdW": 2.79}, "log10_rate_constant_per_second": {"r²SCAN+rVV10": [-22.3, -13.9, -8.2, -4.1], "rev-vdW-DF2": [-14.7, -7.7, -3.0, 0.4], "optB88-vdW": [-11.5, -5.1, -0.8, 2.3], "spread": [10.8, 8.8, 7.4, 6.4]}}, "log10_share_of_sites_taken_if_it_did_not_react": {"r²SCAN+rVV10": [0.0, 0.0, 0.0, 0.0], "rev-vdW-DF2": [0.0, 0.0, 0.0, 0.0], "optB88-vdW": [0.0, 0.0, 0.0, 0.0], "spread": [0.0, 0.0, 0.0, 0.0]}}, "reactions": [{"equation": "Ru(dmbd)(CO)₃ → Ru(dmbd)(CO)₂* + CO*", "note": "By r²SCAN+rVV10 at 150 °C its product mostly falls back, so its rate rests on the assumed further step, and would be higher if that is quicker, as when its parts move apart on the metal or one of them desorbs.", "vibrations": "calculated", "over_its_transition_state_from_the_bound_molecule": {"log10_prefactor_per_second_at_250_C": 13.1, "arrhenius_activation_energy_eV_at_250_C": {"r²SCAN+rVV10": 0.51, "rev-vdW-DF2": 0.37, "optB88-vdW": 0.28}, "log10_rate_constant_per_second": {"r²SCAN+rVV10": [7.0, 8.2, 9.0, 9.5], "rev-vdW-DF2": [8.7, 9.5, 10.1, 10.5], "optB88-vdW": [9.7, 10.4, 10.8, 11.1], "spread": [2.7, 2.2, 1.8, 1.6]}}, "log10_reverse_rate_constant_per_second": {"r²SCAN+rVV10": [5.4, 6.7, 7.6, 8.3], "rev-vdW-DF2": [6.6, 7.7, 8.4, 9.0], "optB88-vdW": [6.2, 7.4, 8.2, 8.8], "spread": [1.2, 1.0, 0.8, 0.7]}, "log10_rate_of_first_reaching_its_product_per_site_per_second": {"r²SCAN+rVV10": [4.2, 4.1, 4.1, 4.1], "rev-vdW-DF2": [4.2, 4.1, 4.1, 4.1], "optB88-vdW": [4.2, 4.1, 4.1, 4.1], "spread": [0.0, 0.0, 0.0, 0.0]}, "log10_rate_per_site_per_second_if_it_were_the_only_reaction": {"r²SCAN+rVV10": [1.6, 1.4, 1.3, 1.3], "rev-vdW-DF2": [2.1, 1.8, 1.6, 1.5], "optB88-vdW": [3.4, 2.9, 2.6, 2.3], "spread": [1.8, 1.5, 1.3, 1.0]}}, {"equation": "Ru(dmbd)(CO)₃ → C₉H₉O₃Ru* + H*, by C–H scission, on the face's metal atoms", "note": "By r²SCAN+rVV10 at 150 °C its H could return within a second, so its rate holds only if that H is carried off.", "vibrations": "calculated and estimated", "over_its_transition_state_from_the_bound_molecule": {"log10_prefactor_per_second_at_250_C": 13.1, "log10_rate_constant_per_second": {"r²SCAN+rVV10": [-7.7, -3.7, -1.0, 0.9], "rev-vdW-DF2": [-6.5, -2.8, -0.2, 1.6], "optB88-vdW": [-6.1, -2.5, 0.0, 1.8], "spread": [1.6, 1.2, 1.0, 0.9]}}, "log10_rate_per_site_per_second_if_it_were_the_only_reaction": {"r²SCAN+rVV10": [-7.7, -3.7, -1.0, 0.9], "rev-vdW-DF2": [-6.5, -2.8, -0.2, 1.6], "optB88-vdW": [-6.1, -2.5, 0.0, 1.8], "spread": [1.6, 1.2, 1.0, 0.9]}}]}, "run_times": ["placing of the adsorbate's starts, by geometry alone: 4 s on 4 vCPUs (AMD EPYC).", "relaxations with a learned potential, and not DFT, 2 runs (91 atoms): 1 to 41 s each on one shared H100.", "anneals by molecular dynamics, and relaxations with a learned potential, and not DFT, 3 runs (91 atoms): 42 to 52 s each on one shared H100.", "search for poses with the learned potential PET-MAD-S 1.6.0 and D3 (91 atoms): 1,346 s on 16 vCPUs (AMD EPYC).", "r²SCAN+rVV10 relaxation, with the learned potential PET-MAD choosing the steps, 12 runs (68 to 91 atoms): 163 to 932 s each on 16 vCPUs (AMD EPYC, Intel Xeon).", "r²SCAN+rVV10 single point, with a search for lower electronic states, 13 runs (68 to 91 atoms): 981 to 2,917 s each on 16 vCPUs (AMD EPYC, Intel Xeon).", "r²SCAN+rVV10 relaxation of a molecule in the DFT code, with the learned potential PET-MAD choosing the steps (23 atoms): 43 s on 16 vCPUs (AMD EPYC).", "r²SCAN+rVV10 single point of a molecule in the DFT code, with a search for lower electronic states (23 atoms): 45 s on 16 vCPUs (AMD EPYC).", "search for the step's paths with the learned potential PET-MAD and D3(BJ), 4 runs (91 atoms): 3,177 to 6,503 s each on 16 vCPUs (AMD EPYC).", "r²SCAN+rVV10 search for saddles and their ends in the DFT code, with the learned potential PET-MAD choosing the steps, 2 runs (91 atoms): 3,540 to 5,264 s each on 32 vCPUs (AMD EPYC, Intel Xeon).", "rev-vdW-DF2 single point of a molecule in the DFT code, with a search for lower electronic states (23 atoms): 19 s on 16 vCPUs (AMD EPYC).", "optB88-vdW single point of a molecule in the DFT code, with a search for lower electronic states (23 atoms): 19 s on 16 vCPUs (AMD EPYC).", "RPBE single point of a molecule in the DFT code, with a search for lower electronic states (23 atoms): 17 s on 16 vCPUs (AMD EPYC).", "rev-vdW-DF2 single point, with a search for lower electronic states, 2 runs (68 to 91 atoms): 501 to 860 s each on 16 vCPUs (Intel Xeon).", "optB88-vdW single point, with a search for lower electronic states, 2 runs (68 to 91 atoms): 374 to 434 s each on 16 vCPUs (AMD EPYC, Intel Xeon).", "RPBE single point, with a search for lower electronic states, 2 runs (68 to 91 atoms): 375 to 421 s each on 16 vCPUs (AMD EPYC).", "rev-vdW-DF2 single points on 3 structures in the DFT code, with a search for lower electronic states, 2 runs (91 atoms): 1,378 to 4,048 s each on 16 vCPUs (AMD EPYC, Intel Xeon).", "optB88-vdW single points on 3 structures in the DFT code, with a search for lower electronic states, 2 runs (91 atoms): 1,346 to 1,383 s each on 16 vCPUs (AMD EPYC).", "RPBE single points on 3 structures in the DFT code, with a search for lower electronic states, 2 runs (91 atoms): 1,313 to 2,125 s each on 16 vCPUs (AMD EPYC, Intel Xeon).", "r²SCAN+rVV10 force constants by finite differences in the DFT code, 8 runs (23 to 91 atoms): 233 to 4,853 s each on 16 vCPUs (AMD EPYC, Intel Xeon)."]}